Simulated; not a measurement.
{"formula": "Y3Fe5O12", "space_group": "Ia-3d", "property": "sound speeds, the Debye temperature, and rough estimates of the thermal conductivity", "method": {"name": "Christoffel's equation for sound, starting from the crystal as relaxed in RPBE", "program": "dft", "run_in": "RPBE", "by_quantity": ["Debye temperature, longitudinal speed of sound, transverse speed of sound: RPBE, from the elastic constants"], "in_general": "The elastic constants, from strained cells in the ground state's own method, give the speeds and the Debye temperature. Cahill's model gives the conductivity of a glass, and Slack's formula a rough one for the crystal, with no scattering calculated and the anharmonicity guessed from Poisson's ratio. In our test on 51 measured crystals, with r²SCAN's elastic constants, Slack's was typically off by a factor of 2.6, either way. The ground state's own program gives the stresses. Our own scripts fit the elastic constants to them, and apply the published formulas."}, "values": {"longitudinal_sound_speed_of_a_polycrystal_in_km/s": 6.6, "shear_sound_speed_of_a_polycrystal_in_km/s": 3.54, "Debye_mean_of_the_sound_speeds_in_km/s": 3.95, "highest_sound_speed_in_any_direction_in_km/s": 6.63, "lowest_sound_speed_in_any_direction_in_km/s": 3.47, "acoustic_impedance_of_a_polycrystal_in_MRayl": 32.7, "Debye_temperature_from_the_elastic_constants_in_K": 509, "least_lattice_thermal_conductivity_at_300_K_by_Cahill's_model_in_W/(m_K)": 1.18, "lattice_thermal_conductivity_at_300_K_by_Slack's_formula_in_W/(m_K)": 2.0}, "structure": {"cell": {"a": 12.547}, "sites": [["Y", "24c", 0.125, 0, 0.25], ["Fe", "16a", 0, 0, 0], ["Fe", "24d", 0.375, 0, 0.25], ["O", "96h", 0.0268, 0.0558, 0.651]], "relaxed_in": "RPBE", "starting_structure": "a measured one from the Crystallography Open Database"}, "notes_on_the_results": {"notes": ["Sound, from the elastic constants by the DFT code's RPBE: in a polycrystal 6.60 km/s lengthwise and 3.54 in shear, from a bulk modulus of 133 GPa, a shear modulus of 62.2 GPa and a density of 4.96 g/cm³. Its acoustic impedance is 32.7 MRayl.", "The three waves' speeds in km/s are 6.55, 3.59 and 3.59 along a. Over all directions they range from 3.47 to 6.63.", "Debye temperature: 509 K, from a mean speed of 3.95 km/s, which is over the single crystal's directions and weights the slowest waves most.", "Cahill's model gives 1.18 W/(m K) at 300 K for the conductivity that its lattice would have as a glass, which is roughly the least that it could have.", "Slack's formula gives 2 W/(m K) at 300 K, for 80 atoms in the primitive cell and a Grüneisen parameter of 1.76, which is only guessed from Poisson's ratio, 0.30. No scattering of phonons was calculated."]}, "run_times": {"this_calculation": ["RPBE relaxation in a fixed cell for the elastic constants, 3 runs (80 atoms, 4×4×4 k-mesh, spin-polarised): from 70 s (1 step) to 24 min (6 steps) on 16 vCPUs, summing to 37 min."]}}